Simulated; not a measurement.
{"material": "amorphous SiO₂/largely crystalline HfO₂ with an oxide layer of 75% Mg and 25% Y", "family": "dipole layers between amorphous silica and largely crystalline hafnia", "design": {"dopant": "Mg", "codopant": "Y", "share": 25}, "added_cations_1e14_per_cm2": {"Mg": 5.44, "Y": 1.81}, "method": "Learned potentials made this structure. NEP89 quenched the two films, and PET-MAD relaxed them, and then, with every mass set to 25 u, melted the middle of the stack at 5000 K, held it at 3200 K for 4.5 ps, cooled it to 1400 K in 9 ps and then to 100 K, and relaxed it. r²SCAN at 500 eV (PAW, Γ point, dipole correction) then relaxed it for up to 12 steps, towards 0.12 eV/Å. Atoms tagged 0 stayed where the potentials put them, and those tagged 2 moved as one body. The undoped stacks' and crystalline oxides' values were calculated beforehand in the DFT code, with the same PAW files. A threshold shift is the vacuum step of a blank, which is the same stack with a layer of HfO₂, less this stack's.", "check_against_measurements": "This method missed its check: for six elements, differences between mean shifts were 0.32 V off, where 0.25 was allowed and predicting no change gives 0.44. That supports a large change's direction, and not its size. The other quantities are unchecked. Measured with Y alone, in other stacks: −0.14 V for 0.1 nm of its oxide, and −0.22 V for 0.7 nm (Zheng et al., IEEE Transactions on Electron Devices, 2022).", "limits": "There is no silicon channel, gate metal or fixed charge, and the layer was put at the interface by hand. The potentials have no explicit long-range electrostatics. PET-MAD's energies favour large dipoles more than r²SCAN's do, so it probably exaggerates differences between layers. The slab's free faces can set its gap. The melt's height is fixed by an assumed volume for each oxide, which the added thickness mostly repeats.", "note": "This is one small glass. Its step scatters from glass to glass by 0.6 to 1.2 V, depending on the layer, so only the mean of many is a prediction. A state's shares are as the DFT code divides it among the atoms, and another division would give other shares.", "zero_of_the_shifts": "The blank only adds HfO₂ to HfO₂, which should shift nothing, yet its vacuum step lies 0.26 ± 0.05 V from that of the stack with no layer, for an unknown cause. So the zero of these shifts is unsure by about that much, and those from the blank were mostly more negative than the measured ones.", "threshold_shift_of_all_cells_V": {"mean": -0.3, "standard_error": 0.068, "cells": 128, "mean_from_the_stack_with_no_layer": -0.035}, "r2SCAN": {"vacuum_step_hafnia_less_silica_eV": -1.785, "slab_gap_eV": 3.831, "highest_filled_state_shares": {"O": 0.95, "Si": 0.04, "Hf": 0.0, "Mg": 0.0, "Y": 0.01}, "lowest_empty_state_shares": {"O": 0.4, "Si": 0.0, "Hf": 0.6, "Mg": 0.0, "Y": 0.0}, "threshold_shift_V": -0.006, "largest_force_left_eV_per_angstrom": 0.477, "dopants": {"Mg": {"effective_coordination_number": 4.16, "oxygen_bond_angstrom": 2.013, "share_of_its_oxygens_on_Si": 0.35, "share_of_its_oxygens_on_Hf": 0.78}, "Y": {"effective_coordination_number": 5.39, "oxygen_bond_angstrom": 2.259, "share_of_its_oxygens_on_Si": 0.67, "share_of_its_oxygens_on_Hf": 0.42}}, "Si_O_Si_bridges": 40, "oxygens_on_one_Si": 17, "O_O_bonds": 0}, "structure_from_the_learned_potentials": {"cell_angstrom": [10.5, 10.5, 28.0], "elements": "O O Si O Si O Si O O O O Si O Si O O Si O O O O O O Si O O O O Si O O O Si Si Si O O Si O O Si O Si O O Si Si O O Si O Si Si O Si Si O O O O O O O O O O O Si O O Si Si Hf O O Hf O Hf Hf O O O O O O Hf O Hf O O O O O Hf Hf O Hf Hf O O Hf Hf O O Hf Hf Hf O O Hf O Hf O O O O O O Hf Hf O O O Hf O Hf O O O O O O O O O O O O Hf O O O Hf Hf O O Mg Mg O Y O O O Mg Mg Mg O Mg O Y O", "tags": "11100011000100101010111111001111011110100100110001010000101110011011010122222211221222221121222212211121121121211122221212121121112111112112112111111111111111111", "positions_angstrom": [[7.328, 2.929, 10.453], [3.431, 5.998, 9.707], [0.196, 7.637, 11.278], [10.055, 2.446, 9.006], [4.059, 4.326, 6.056], [10.076, 6.903, 7.848], [0.925, 6.635, 17.279], [9.741, 8.92, 11.473], [9.13, 8.247, 5.969], [6.52, 6.773, 7.811], [8.006, 0.011, 5.901], [8.298, 1.298, 14.16], [5.602, 4.932, 5.99], [1.937, 6.441, 5.748], [1.002, 7.599, 9.853], [5.473, 0.71, 6.639], [4.186, 7.166, 10.581], [7.048, 4.171, 8.043], [7.599, 6.95, 12.601], [9.766, 10.467, 7.754], [8.846, 0.457, 10.215], [5.431, 7.878, 9.798], [5.162, 1.885, 9.604], [3.548, 1.78, 9.427], [3.1, 3.314, 9.77], [9.638, 6.372, 11.388], [3.003, 5.303, 5.21], [2.064, 6.485, 7.374], [9.56, 0.046, 11.604], [8.514, 4.881, 15.362], [1.189, 4.65, 8.937], [4.82, 6.284, 11.863], [3.913, 1.186, 6.483], [8.027, 6.664, 11.074], [7.649, 4.236, 9.571], [6.971, 2.268, 14.098], [0.914, 7.531, 12.74], [9.46, 9.825, 6.264], [7.094, 5.488, 10.461], [7.665, 1.368, 8.096], [1.809, 9.397, 6.006], [8.008, 7.804, 9.905], [6.841, 5.403, 6.988], [6.835, 9.361, 8.015], [6.049, 1.004, 11.893], [0.09, 3.787, 9.764], [6.793, 7.977, 8.87], [0.389, 10.054, 5.48], [3.007, 0.001, 5.773], [4.522, 4.797, 12.571], [3.948, 2.685, 5.764], [2.827, 4.68, 8.967], [1.074, 7.456, 8.209], [0.328, 6.162, 5.443], [9.141, 1.09, 8.77], [9.542, 6.713, 6.321], [2.884, 4.678, 12.616], [3.537, 4.511, 7.537], [0.446, 4.584, 13.805], [5.145, 3.516, 11.806], [9.214, 4.615, 9.588], [3.166, 1.264, 7.928], [1.465, 8.93, 7.568], [0.636, 3.693, 11.31], [3.302, 8.273, 11.275], [2.218, 7.992, 5.244], [8.532, 0.399, 12.842], [5.911, 2.303, 10.974], [8.254, 5.712, 6.208], [2.873, 0.774, 10.4], [6.946, 0.243, 7.145], [1.478, 3.817, 12.718], [9.826, 8.71, 22.352], [2.822, 2.212, 20.784], [8.071, 4.616, 22.779], [8.074, 0.802, 21.264], [9.82, 2.215, 20.781], [4.573, 0.802, 21.267], [10.409, 3.615, 15.564], [1.065, 0.055, 19.244], [2.822, 7.46, 20.767], [1.074, 9.854, 22.784], [0.994, 5.664, 19.216], [8.077, 9.859, 22.785], [9.824, 4.933, 20.964], [6.324, 8.711, 22.356], [6.322, 10.187, 20.975], [1.076, 6.048, 21.247], [7.938, 0.776, 19.217], [8.079, 4.989, 18.88], [4.57, 9.858, 22.79], [0.773, 6.967, 15.647], [9.829, 7.461, 20.764], [2.824, 3.466, 22.365], [6.323, 3.469, 22.36], [8.072, 2.173, 22.736], [2.762, 4.496, 18.761], [9.822, 3.467, 22.363], [9.825, 10.187, 20.969], [4.386, 8.3, 18.515], [4.797, 1.347, 17.42], [2.547, 1.215, 14.851], [4.575, 2.171, 22.74], [9.498, 2.688, 17.469], [6.243, 9.155, 18.88], [1.074, 0.801, 21.263], [10.07, 4.098, 18.873], [9.788, 7.205, 17.756], [1.074, 7.412, 22.723], [10.007, 9.027, 18.78], [1.074, 4.61, 22.781], [8.079, 6.362, 16.896], [1.447, 8.158, 18.059], [6.597, 2.522, 17.407], [6.324, 4.934, 20.959], [8.077, 7.418, 22.718], [6.319, 2.213, 20.78], [2.826, 4.931, 20.967], [2.83, 9.544, 18.75], [8.074, 6.051, 21.245], [4.642, 5.487, 19.15], [4.575, 4.615, 22.781], [6.187, 5.144, 16.909], [2.824, 8.709, 22.355], [0.068, 5.022, 17.101], [8.187, 1.091, 17.341], [1.07, 2.168, 22.737], [4.24, 3.14, 18.228], [7.815, 0.263, 15.335], [8.115, 8.67, 19.145], [6.326, 7.464, 20.766], [1.86, 2.452, 13.45], [1.306, 3.094, 18.803], [5.776, 9.051, 14.154], [2.881, 0.375, 17.219], [8.277, 7.527, 15.314], [4.577, 7.417, 22.718], [6.296, 10.351, 17.25], [6.173, 4.117, 18.611], [2.824, 10.185, 20.971], [4.608, 0.281, 19.199], [1.441, 2.453, 16.109], [4.574, 6.05, 21.246], [5.593, 0.531, 13.747], [2.588, 5.892, 17.315], [6.532, 7.672, 17.282], [0.924, 1.375, 17.713], [6.616, 4.037, 15.066], [3.753, 0.61, 13.25], [2.335, 10.104, 11.959], [5.332, 5.123, 13.962], [9.543, 2.106, 14.704], [1.747, 10.011, 14.436], [1.527, 8.181, 14.467], [5.853, 7.21, 13.355], [4.728, 6.657, 17.513], [0.473, 0.651, 11.853], [7.004, 8.992, 15.713], [4.574, 1.476, 15.436], [9.505, 6.428, 13.88], [9.824, 10.379, 17.343]]}, "structure_after_r2SCAN": {"cell_angstrom": [10.5, 10.5, 28.0], "elements": "O O Si O Si O Si O O O O Si O Si O O Si O O O O O O Si O O O O Si O O O Si Si Si O O Si O O Si O Si O O Si Si O O Si O Si Si O Si Si O O O O O O O O O O O Si O O Si Si Hf O O Hf O Hf Hf O O O O O O Hf O Hf O O O O O Hf Hf O Hf Hf O O Hf Hf O O Hf Hf Hf O O Hf O Hf O O O O O O Hf Hf O O O Hf O Hf O O O O O O O O O O O O Hf O O O Hf Hf O O Mg Mg O Y O O O Mg Mg Mg O Mg O Y O", "tags": "11100011000100101010111111001111011110100100110001010000101110011011010122222211221222221121222212211121121121211122221212121121112111112112112111111111111111111", "positions_angstrom": [[7.426, 2.896, 10.394], [3.461, 5.974, 9.706], [0.336, 7.507, 11.236], [10.055, 2.446, 9.006], [4.059, 4.326, 6.056], [10.076, 6.903, 7.848], [1.145, 6.148, 17.031], [10.198, 8.976, 11.366], [9.13, 8.247, 5.969], [6.52, 6.773, 7.811], [8.006, 0.011, 5.901], [8.323, 0.991, 14.073], [5.602, 4.932, 5.99], [1.937, 6.441, 5.748], [1.14, 7.475, 9.827], [5.473, 0.71, 6.639], [4.211, 7.119, 10.596], [7.048, 4.171, 8.043], [7.68, 6.919, 12.589], [9.766, 10.467, 7.754], [8.881, 0.393, 10.194], [5.44, 7.854, 9.815], [5.218, 1.88, 9.474], [3.595, 1.773, 9.403], [3.163, 3.301, 9.777], [9.667, 6.367, 11.299], [3.003, 5.303, 5.21], [2.064, 6.485, 7.374], [9.643, 0.016, 11.558], [8.721, 4.648, 15.282], [1.229, 4.61, 8.901], [4.864, 6.168, 11.823], [3.913, 1.186, 6.483], [8.067, 6.664, 11.049], [7.701, 4.236, 9.541], [6.96, 1.919, 14.064], [1.01, 7.243, 12.673], [9.46, 9.825, 6.264], [7.144, 5.474, 10.446], [7.665, 1.368, 8.096], [1.809, 9.397, 6.006], [8.012, 7.845, 9.922], [6.841, 5.403, 6.988], [6.835, 9.361, 8.015], [6.135, 0.895, 11.699], [0.129, 3.771, 9.733], [6.793, 7.977, 8.87], [0.389, 10.054, 5.48], [3.007, 0.001, 5.773], [4.628, 4.659, 12.5], [3.948, 2.685, 5.764], [2.859, 4.66, 8.97], [1.074, 7.456, 8.209], [0.328, 6.162, 5.443], [9.141, 1.09, 8.77], [9.542, 6.713, 6.321], [3.001, 4.496, 12.567], [3.537, 4.511, 7.537], [0.488, 4.538, 13.639], [5.256, 3.395, 11.729], [9.264, 4.62, 9.557], [3.166, 1.264, 7.928], [1.465, 8.93, 7.568], [0.74, 3.616, 11.246], [3.345, 8.199, 11.367], [2.218, 7.992, 5.244], [8.519, 0.059, 12.767], [6.005, 2.226, 10.835], [8.254, 5.712, 6.208], [2.952, 0.745, 10.381], [6.946, 0.243, 7.145], [1.549, 3.737, 12.657], [9.93, 7.959, 22.195], [2.926, 1.462, 20.626], [8.175, 3.866, 22.622], [8.178, 0.052, 21.107], [9.924, 1.464, 20.623], [4.677, 0.052, 21.11], [10.682, 3.239, 15.216], [1.152, -0.528, 19.09], [2.926, 6.71, 20.61], [1.178, 9.104, 22.627], [1.146, 5.116, 19.065], [8.181, 9.108, 22.628], [9.928, 4.182, 20.807], [6.428, 7.961, 22.199], [6.426, 9.437, 20.818], [1.179, 5.298, 21.09], [8.054, -0.303, 19.036], [8.186, 4.543, 18.811], [4.674, 9.107, 22.632], [1.049, 6.637, 15.457], [9.933, 6.71, 20.607], [2.928, 2.715, 22.208], [6.427, 2.718, 22.203], [8.175, 1.422, 22.579], [2.84, 3.949, 18.567], [9.926, 2.716, 22.205], [9.929, 9.436, 20.811], [4.482, 7.771, 18.525], [4.901, 0.848, 17.302], [2.629, 0.902, 14.796], [4.679, 1.42, 22.583], [9.559, 2.164, 17.356], [6.363, 8.591, 18.636], [1.178, 0.051, 21.105], [10.182, 3.67, 18.577], [10.034, 6.576, 17.522], [1.177, 6.662, 22.566], [10.092, 8.412, 18.551], [1.178, 3.86, 22.623], [8.048, 6.162, 16.87], [1.566, 7.656, 17.917], [6.744, 1.926, 17.542], [6.428, 4.183, 20.802], [8.18, 6.668, 22.561], [6.423, 1.463, 20.623], [2.929, 4.18, 20.809], [2.936, 9.04, 18.588], [8.178, 5.301, 21.088], [4.721, 4.926, 19.0], [4.679, 3.864, 22.624], [6.366, 4.671, 16.789], [2.927, 7.959, 22.198], [0.479, 4.462, 16.85], [8.312, 0.552, 17.257], [1.173, 1.417, 22.58], [4.326, 2.646, 18.005], [8.039, -0.05, 15.287], [8.146, 7.65, 18.483], [6.43, 6.713, 20.609], [1.764, 2.494, 13.711], [1.364, 2.568, 18.746], [5.744, 8.901, 13.962], [3.001, -0.131, 17.054], [8.369, 7.337, 15.328], [4.681, 6.667, 22.561], [6.389, 9.87, 17.06], [6.3, 3.64, 18.46], [2.927, 9.435, 20.814], [4.718, -0.248, 19.037], [1.456, 1.915, 16.091], [4.678, 5.299, 21.088], [5.534, 0.356, 13.493], [2.784, 5.456, 17.148], [6.289, 7.266, 16.88], [0.978, 0.864, 17.649], [6.851, 3.843, 14.882], [3.697, 0.661, 13.017], [2.189, 10.042, 11.824], [5.468, 4.96, 13.876], [9.535, 1.927, 14.406], [1.888, 9.708, 14.227], [1.836, 7.846, 14.272], [5.909, 7.035, 13.293], [4.706, 6.164, 17.383], [0.428, 0.858, 11.896], [6.982, 8.718, 15.502], [4.637, 1.08, 15.326], [9.617, 6.29, 13.886], [9.957, 9.814, 17.195]]}, "run_times": ["melt and quench of 2 cells with the learned potential PET-MAD, 64 runs (161 atoms): 2,203 to 5,291 s each on 4 vCPUs (AMD EPYC, Intel Xeon).", "r²SCAN relaxation, 128 runs (161 atoms): 107 to 1,640 s each on 16 vCPUs (AMD EPYC, Intel Xeon).", "HSE06 single point, 4 runs (161 atoms): 355 to 599 s each on 16 vCPUs (AMD EPYC)."]}